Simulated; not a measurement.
{"material": "amorphous SiO₂/largely crystalline HfO₂ with an oxide layer of 50% Mg and 50% Sr", "family": "dipole layers between amorphous silica and largely crystalline hafnia", "design": {"dopant": "Mg", "codopant": "Sr", "share": 50}, "added_cations_1e14_per_cm2": {"Mg": 3.63, "Sr": 3.63}, "method": "Learned potentials made this structure. NEP89 quenched the two films, and PET-MAD relaxed them, and then, with every mass set to 25 u, melted the middle of the stack at 5000 K, held it at 3200 K for 4.5 ps, cooled it to 1400 K in 9 ps and then to 100 K, and relaxed it. r²SCAN at 500 eV (PAW, Γ point, dipole correction) then relaxed it for up to 12 steps, towards 0.12 eV/Å. Atoms tagged 0 stayed where the potentials put them, and those tagged 2 moved as one body. The undoped stacks' and crystalline oxides' values were calculated beforehand in the DFT code, with the same PAW files. A threshold shift is the vacuum step of a blank, which is the same stack with a layer of HfO₂, less this stack's.", "check_against_measurements": "This method missed its check: for six elements, differences between mean shifts were 0.32 V off, where 0.25 was allowed and predicting no change gives 0.44. That supports a large change's direction, and not its size. The other quantities are unchecked. Measured with Sr alone, in other stacks: the most negative of five caps of unknown dose (Kirsch et al., Applied Physics Letters, 2008), whose shifts were 0.25 to 0.6 V in size (Sivasubramani et al., VLSI Symposium 2007).", "limits": "There is no silicon channel, gate metal or fixed charge, and the layer was put at the interface by hand. The potentials have no explicit long-range electrostatics. PET-MAD's energies favour large dipoles more than r²SCAN's do, so it probably exaggerates differences between layers. The slab's free faces can set its gap. The melt's height is fixed by an assumed volume for each oxide, which the added thickness mostly repeats.", "note": "This is one small glass. Its step scatters from glass to glass by 0.6 to 1.2 V, depending on the layer, so only the mean of many is a prediction. A state's shares are as the DFT code divides it among the atoms, and another division would give other shares.", "zero_of_the_shifts": "The blank only adds HfO₂ to HfO₂, which should shift nothing, yet its vacuum step lies 0.26 ± 0.05 V from that of the stack with no layer, for an unknown cause. So the zero of these shifts is unsure by about that much, and those from the blank were mostly more negative than the measured ones.", "threshold_shift_of_all_cells_V": {"mean": -0.717, "standard_error": 0.08, "cells": 128, "mean_from_the_stack_with_no_layer": -0.452}, "r2SCAN": {"vacuum_step_hafnia_less_silica_eV": -0.404, "slab_gap_eV": 4.153, "highest_filled_state_shares": {"O": 0.95, "Si": 0.02, "Hf": 0.01, "Mg": 0.01, "Sr": 0.01}, "lowest_empty_state_shares": {"O": 0.41, "Si": 0.0, "Hf": 0.59, "Mg": 0.0, "Sr": 0.0}, "threshold_shift_V": -1.373, "largest_force_left_eV_per_angstrom": 0.064, "dopants": {"Mg": {"effective_coordination_number": 4.09, "oxygen_bond_angstrom": 2.012, "share_of_its_oxygens_on_Si": 0.71, "share_of_its_oxygens_on_Hf": 0.65}, "Sr": {"effective_coordination_number": 4.6, "oxygen_bond_angstrom": 2.516, "share_of_its_oxygens_on_Si": 0.78, "share_of_its_oxygens_on_Hf": 0.44}}, "Si_O_Si_bridges": 37, "oxygens_on_one_Si": 22, "O_O_bonds": 0}, "structure_from_the_learned_potentials": {"cell_angstrom": [10.5, 10.5, 29.0], "elements": "O O Si O Si Si Si O O O O Si O O O O O O O Si O Si O Si O Si Si O O Si O Si O O O O O Si O O Si O Si Si O O Si O O O O Si Si O O O Si O Si O O O O O O O O Si O Si Si O O O O O Hf O O Hf Hf Hf O O Hf O O O O O Hf O O Hf Hf Hf Hf O O O O O Hf O Hf O O O Hf O O O O O O O Hf Hf Hf Hf Hf O Hf Hf O O O O O O Hf O O Hf O O O Hf O O Hf O O O Mg O O O Mg O Sr O Mg Mg O O Sr O Sr Sr", "tags": "1010111001001001011010101001001001000011101110100000010011100111011000101121211111112112222112121211112112212112222211111121211111112111122111111111111111111111", "positions_angstrom": [[2.792, 1.859, 12.275], [4.858, 1.587, 7.661], [4.891, 6.691, 9.612], [4.294, 5.002, 6.739], [7.646, 1.318, 13.503], [2.331, 0.829, 11.192], [2.841, 9.371, 13.14], [9.667, 4.363, 6.144], [8.791, 8.791, 8.287], [2.741, 10.46, 16.932], [9.619, 6.216, 7.807], [8.195, 3.984, 6.764], [8.21, 2.536, 14.388], [8.882, 0.385, 5.192], [7.023, 5.058, 6.408], [9.412, 2.91, 10.581], [2.601, 3.229, 5.928], [3.457, 1.15, 9.953], [6.765, 3.3, 10.43], [2.325, 1.642, 6.029], [4.763, 1.593, 15.752], [7.65, 1.052, 6.038], [1.485, 9.86, 13.882], [9.894, 7.629, 8.543], [4.287, 5.636, 10.646], [5.708, 5.776, 6.996], [1.197, 8.036, 6.268], [6.172, 1.648, 12.937], [0.794, 8.129, 7.865], [0.125, 5.529, 6.713], [5.748, 7.765, 10.501], [8.999, 10.402, 8.293], [2.305, 1.253, 7.632], [8.184, 7.696, 11.618], [0.942, 1.291, 5.286], [7.701, 0.554, 7.59], [5.988, 5.991, 8.584], [3.509, 1.893, 8.538], [2.581, 9.777, 11.527], [6.499, 9.701, 12.017], [6.674, 6.128, 14.003], [0.524, 9.231, 5.415], [6.631, 8.137, 11.809], [4.351, 0.295, 16.62], [4.063, 10.353, 13.651], [8.339, 3.732, 8.361], [1.877, 3.478, 15.71], [3.242, 3.494, 8.548], [4.696, 9.592, 7.104], [5.389, 7.23, 6.334], [7.774, 2.646, 5.985], [4.857, 0.524, 6.403], [4.173, 8.086, 7.012], [8.628, 5.322, 10.497], [3.883, 7.493, 8.506], [3.593, 0.827, 5.42], [8.204, 3.855, 9.982], [2.772, 4.788, 15.388], [9.33, 6.543, 11.28], [1.544, 5.079, 7.373], [6.196, 0.616, 5.505], [8.85, 0.972, 12.327], [4.395, 3.805, 13.03], [10.157, 7.385, 10.108], [0.556, 6.672, 5.647], [8.934, 0.426, 9.822], [5.54, 5.798, 15.138], [10.387, 0.167, 5.772], [2.803, 8.039, 6.151], [2.924, 4.26, 7.143], [9.655, 1.387, 10.953], [10.269, 0.291, 7.383], [5.016, 2.86, 20.503], [8.478, 0.895, 20.904], [6.053, 4.581, 21.984], [9.786, 8.632, 15.358], [1.778, 6.327, 22.961], [4.99, 6.356, 20.571], [0.294, 3.826, 15.534], [1.32, 6.387, 19.223], [5.51, 8.71, 18.022], [6.721, 5.847, 16.782], [10.121, 0.917, 15.894], [8.545, 8.007, 20.955], [9.464, 1.078, 22.738], [9.995, 2.851, 18.169], [2.482, 9.792, 21.061], [6.052, 1.08, 21.991], [8.25, 2.828, 23.085], [3.108, 8.079, 22.922], [6.941, 6.333, 21.366], [9.183, 9.822, 18.138], [7.588, 10.444, 14.446], [1.779, 9.824, 22.964], [4.062, 8.102, 21.121], [6.942, 2.829, 21.366], [1.583, 2.796, 19.155], [8.248, 6.323, 23.081], [7.499, 6.168, 19.286], [9.849, 6.353, 18.282], [0.555, 0.936, 19.306], [0.684, 8.352, 19.262], [9.465, 4.579, 22.726], [6.893, 5.273, 12.708], [9.142, 2.773, 16.096], [3.104, 1.076, 22.912], [0.027, 2.82, 22.022], [7.89, 1.423, 17.147], [6.942, 9.83, 21.369], [8.461, 4.554, 21.008], [2.472, 6.469, 21.035], [8.247, 9.824, 23.092], [0.026, 6.326, 22.025], [0.026, 9.824, 22.034], [6.051, 8.08, 21.993], [0.739, 4.574, 23.798], [4.04, 4.602, 21.047], [4.037, 1.136, 21.093], [8.718, 9.98, 16.141], [8.984, 4.57, 19.005], [3.7, 5.169, 17.262], [10.286, 6.447, 12.549], [9.464, 8.079, 22.734], [8.723, 7.979, 18.908], [3.106, 4.58, 22.91], [4.998, 6.761, 17.569], [3.023, 1.233, 19.326], [3.636, 8.542, 19.035], [7.578, 2.78, 19.379], [8.255, 4.424, 17.044], [4.167, 2.043, 13.755], [4.952, 9.888, 20.765], [0.738, 1.079, 23.808], [9.037, 1.203, 18.932], [7.406, 7.95, 17.209], [3.122, 7.827, 13.258], [0.477, 4.547, 19.678], [1.778, 2.826, 22.959], [0.737, 8.073, 23.806], [6.956, 9.153, 19.412], [2.034, 9.907, 19.024], [3.118, 4.666, 19.186], [7.932, 6.233, 15.053], [2.48, 2.926, 21.092], [5.612, 4.386, 11.634], [2.238, 3.218, 17.291], [6.228, 7.642, 13.36], [0.723, 1.002, 10.887], [5.758, 9.486, 14.087], [5.088, 9.388, 16.087], [6.121, 0.901, 10.488], [2.291, 2.189, 14.849], [1.483, 0.464, 15.426], [6.119, 2.32, 17.765], [5.504, 4.184, 17.374], [2.033, 6.382, 17.444], [2.819, 5.622, 12.792], [5.23, 0.402, 18.01], [10.328, 6.32, 15.663], [9.985, 8.984, 12.982]]}, "structure_after_r2SCAN": {"cell_angstrom": [10.5, 10.5, 29.0], "elements": "O O Si O Si Si Si O O O O Si O O O O O O O Si O Si O Si O Si Si O O Si O Si O O O O O Si O O Si O Si Si O O Si O O O O Si Si O O O Si O Si O O O O O O O O Si O Si Si O O O O O Hf O O Hf Hf Hf O O Hf O O O O O Hf O O Hf Hf Hf Hf O O O O O Hf O Hf O O O Hf O O O O O O O Hf Hf Hf Hf Hf O Hf Hf O O O O O O Hf O O Hf O O O Hf O O Hf O O O Mg O O O Mg O Sr O Mg Mg O O Sr O Sr Sr", "tags": "1010111001001001011010101001001001000011101110100000010011100111011000101121211111112112222112121211112112212112222211111121211111112111122111111111111111111111", "positions_angstrom": [[2.772, 1.933, 12.182], [4.858, 1.587, 7.661], [4.921, 6.738, 9.604], [4.294, 5.002, 6.739], [7.716, 1.541, 13.433], [2.363, 0.83, 11.155], [2.901, 9.453, 13.121], [9.667, 4.363, 6.144], [8.791, 8.791, 8.287], [2.906, 10.783, 16.811], [9.619, 6.216, 7.807], [8.195, 3.984, 6.764], [8.281, 2.798, 14.254], [8.882, 0.385, 5.192], [7.023, 5.058, 6.408], [9.556, 2.979, 10.474], [2.601, 3.229, 5.928], [3.504, 1.13, 9.929], [6.872, 3.375, 10.48], [2.325, 1.642, 6.029], [4.872, 1.877, 15.563], [7.65, 1.052, 6.038], [1.567, 10.051, 13.816], [9.894, 7.629, 8.543], [4.308, 5.692, 10.625], [5.708, 5.776, 6.996], [1.197, 8.036, 6.268], [6.236, 1.782, 12.837], [0.794, 8.129, 7.865], [0.125, 5.529, 6.713], [5.801, 7.812, 10.473], [8.999, 10.402, 8.293], [2.305, 1.253, 7.632], [8.229, 7.733, 11.649], [0.942, 1.291, 5.286], [7.701, 0.554, 7.59], [5.988, 5.991, 8.584], [3.509, 1.893, 8.538], [2.623, 9.781, 11.486], [6.639, 9.797, 11.914], [6.628, 6.338, 14.031], [0.524, 9.231, 5.415], [6.681, 8.22, 11.781], [4.514, 0.635, 16.511], [4.147, 10.456, 13.526], [8.339, 3.732, 8.361], [2.028, 3.755, 15.564], [3.242, 3.494, 8.548], [4.696, 9.592, 7.104], [5.389, 7.23, 6.334], [7.774, 2.646, 5.985], [4.857, 0.524, 6.403], [4.173, 8.086, 7.012], [8.704, 5.368, 10.524], [3.883, 7.493, 8.506], [3.593, 0.827, 5.42], [8.291, 3.912, 9.98], [2.888, 5.053, 15.133], [9.382, 6.607, 11.311], [1.544, 5.079, 7.373], [6.196, 0.616, 5.505], [8.918, 1.139, 12.273], [4.391, 3.928, 12.91], [10.181, 7.432, 10.106], [0.556, 6.672, 5.647], [8.953, 0.475, 9.801], [5.539, 6.034, 15.217], [10.387, 0.167, 5.772], [2.803, 8.039, 6.151], [2.924, 4.26, 7.143], [9.72, 1.456, 10.887], [10.269, 0.291, 7.383], [5.274, 3.262, 20.271], [8.732, 1.287, 20.732], [6.304, 4.991, 21.792], [9.89, 8.891, 15.187], [2.029, 6.737, 22.769], [5.269, 6.776, 20.378], [0.441, 4.089, 15.388], [1.676, 6.706, 18.97], [5.765, 9.121, 17.931], [6.985, 6.179, 16.826], [10.22, 1.194, 15.742], [8.801, 8.361, 20.76], [9.714, 1.488, 22.547], [10.242, 3.169, 18.016], [2.746, 10.196, 20.888], [6.302, 1.49, 21.8], [8.5, 3.238, 22.894], [3.359, 8.489, 22.73], [7.192, 6.743, 21.174], [9.562, 10.167, 17.966], [7.673, 10.684, 14.376], [2.03, 10.234, 22.773], [4.311, 8.506, 20.951], [7.193, 3.24, 21.174], [1.816, 3.125, 18.977], [8.498, 6.733, 22.889], [7.757, 6.561, 18.993], [10.149, 6.697, 18.069], [0.798, 1.289, 19.188], [0.939, 8.665, 19.105], [9.716, 4.989, 22.534], [6.852, 5.455, 12.752], [9.291, 3.021, 15.933], [3.355, 1.487, 22.72], [0.278, 3.231, 21.831], [8.061, 1.729, 17.061], [7.193, 10.241, 21.177], [8.714, 5.004, 20.805], [2.745, 6.858, 20.85], [8.498, 10.235, 22.9], [0.277, 6.736, 21.833], [0.276, 10.234, 21.842], [6.302, 8.49, 21.801], [0.99, 4.984, 23.607], [4.276, 5.024, 20.812], [4.289, 1.54, 20.898], [8.808, 10.171, 16.05], [9.293, 4.917, 18.821], [3.993, 5.619, 16.889], [10.386, 6.539, 12.548], [9.715, 8.489, 22.543], [9.091, 8.354, 18.744], [3.357, 4.99, 22.719], [5.285, 7.189, 17.47], [3.256, 1.607, 19.145], [3.854, 8.913, 18.882], [7.852, 3.168, 19.23], [8.498, 4.727, 16.909], [4.192, 2.183, 13.627], [5.221, 10.287, 20.527], [0.989, 1.489, 23.616], [9.285, 1.525, 18.769], [7.707, 8.47, 17.035], [3.097, 7.904, 13.308], [0.772, 4.912, 19.48], [2.028, 3.236, 22.767], [0.988, 8.483, 23.614], [7.306, 9.622, 19.23], [2.247, 10.258, 18.866], [3.395, 5.188, 18.932], [7.937, 6.526, 15.002], [2.746, 3.344, 20.891], [5.684, 4.501, 11.624], [2.455, 3.567, 17.127], [6.201, 7.826, 13.333], [0.755, 0.965, 10.816], [5.877, 9.719, 14.01], [5.264, 9.724, 16.004], [6.174, 1.004, 10.45], [2.383, 2.42, 14.737], [1.565, 0.705, 15.327], [6.337, 2.71, 17.783], [5.748, 4.563, 17.345], [2.309, 6.766, 17.141], [2.767, 5.725, 12.627], [5.418, 0.795, 17.872], [10.563, 6.599, 15.446], [10.069, 9.2, 12.854]]}, "run_times": ["melt and quench of 2 cells with the learned potential PET-MAD, 64 runs (160 atoms): 1,977 to 6,755 s each on 4 vCPUs (AMD EPYC, Intel Xeon).", "r²SCAN relaxation, 128 runs (160 atoms): 87 to 1,146 s each on 16 vCPUs (AMD EPYC, Intel Xeon).", "HSE06 single point, 4 runs (160 atoms): 406 to 487 s each on 16 vCPUs (AMD EPYC)."]}